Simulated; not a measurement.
{"formula": "PbSnCl4", "space_group": "P2_1/c", "property": "effective masses", "method": {"name": "r²SCAN+rVV10 without spin–orbit coupling or phonons, as the bare bands' conductivity masses, averaged over each edge's carriers at 300 K", "program": "The DFT code and BoltzTraP2 26.3.1", "known_error": "Without spin–orbit coupling, masses in compounds of Tl, Pb, Bi, Po or At can be far off, and in our tests on two lead chalcogenides were about four times the measured ones or more."}, "notes": ["A carrier's mass is the harmonic mean over directions.", "The distance to the next band is the least at one k-point, among the states within 0.1 eV of the edge.", "Spin–orbit coupling on its heavy atoms can change the masses markedly.", "Coordinates of k are in the reciprocal axes of the conventional cell.", "The remaining notes are on the crystal's structure and ground state.", "Without spin–orbit coupling, the gap in r²SCAN+rVV10 of a halide of Tl or Pb is typically about 10% too narrow.", "With spin–orbit coupling a gap in r²SCAN+rVV10 is usually too narrow, so it needn't be nearer the real one than the gap without."], "caution": "Some of these results are doubtful; see the notes after them.", "values": {"electron_mass_mₑ": 0.85, "electron_masses_by_direction_mₑ": {"at 5° from [101]": 0.67, "along b": 0.84, "at 5° from [10−1]": 1.2}, "electron_density_of_states_mass_mₑ": 2.4, "effective_density_of_conduction_states_at_300_K_per_cm3": 9.1e+19, "conduction_bottom_at": "zone-boundary point k = (0.5, 0.5, −0.5)", "distance_to_the_next_conduction_band_eV": 0.0, "hole_mass_mₑ": 0.67, "hole_masses_by_direction_mₑ": {"along b": 0.55, "at 3° from [101]": 0.57, "at 3° from [10−1]": 1.1}, "hole_density_of_states_mass_mₑ": 0.66, "effective_density_of_valence_states_at_300_K_per_cm3": 1.3e+19, "valence_top_at": "Γ", "distance_to_the_next_valence_band_eV": 0.34}, "structure": {"cell": {"a": 7.009, "b": 7.014, "c": 7.012, "beta": 90.29}, "sites": [["Pb", "2a", 0, 0, 0], ["Sn", "2d", 0.5, 0, 0.5], ["Cl", "4e", 0.1577, 0.1519, 0.3497], ["Cl", "4e", 0.3469, 0.6589, 0.3395]], "relaxed_in": "r²SCAN+rVV10", "starting_structure": "a calculated one from the Alexandria database"}, "ground_state": {"method": "r²SCAN+rVV10", "program": "dft", "energy_above_hull_meV_per_atom": 56, "magnetic_order": "none"}, "notes_on_the_results": {"notes": ["Two bands meet at the conduction bottom, to within 5 meV.", "With spin–orbit coupling the conduction bottom is at Γ, so the electrons' masses may differ from these."]}, "run_times": {"this_property": ["r²SCAN+rVV10 single point with band energies, 6 runs (12 atoms, 36 k-points): from 8 s (bands at 48 k-points) to 28 s (bands at 320 k-points) on 16 vCPUs (Intel Xeon), summing to 93 s.", "BoltzTraP2, band interpolation and Boltzmann transport (12 atoms, 6 bands, 819 irreducible k-points): 32 s on 4 vCPUs (AMD EPYC).", "Together these used 27 vCPU-minutes."]}}